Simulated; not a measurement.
{"formula": "MgCdSe2", "space_group": "Pmc2_1", "property": "Bader charges", "method": {"name": "r²SCAN+rVV10, with Bader's analysis of the density", "program": "our DFT code", "known_error": "In our tests on over 100 crystals, our DFT code's and VASP's mean charges of an element differed by 0.01 e in the median, and by about 0.3 e at most, in perchlorates, where our DFT code's match a calculation with all the electrons."}, "notes": ["A Bader charge is not an oxidation state: in a salt it's usually smaller, and in an alloy it also counts how the atoms share the space.", "Our own script averages the atoms' charges, and gives any maximum of the density on a bond between two like atoms of a non-metal or metalloid to those atoms.", "The remaining notes are on the crystal's structure and ground state.", "The gap in r²SCAN+rVV10 is typically 20 to 30% too narrow, by our tests."], "values": {"mean_charges_e": {"Mg": 1.65, "Cd": 0.82, "Se": -1.24}, "mean_basin_volumes_Å3": {"Mg": 6.8, "Cd": 21.9, "Se": 40.0}}, "structure": {"cell": {"a": 4.265, "b": 7.364, "c": 6.928}, "sites": [["Mg", "2a", 0, 0.1665, 0], ["Cd", "2b", 0.5, 0.3317, 0.4983], ["Se", "2a", 0, 0.1594, 0.6297], ["Se", "2b", 0.5, 0.3269, 0.1157]], "relaxed_in": "r²SCAN+rVV10", "starting_structure": "a calculated one from the Alexandria database"}, "ground_state": {"method": "r²SCAN+rVV10", "program": "our DFT code", "energy_above_hull_meV_per_atom": 12, "magnetic_order": "none"}, "run_times": {"this_property": ["Our DFT code, r²SCAN+rVV10 single point with Bader charges (8 atoms, 168 k-points): 25 s on 4 vCPUs (AMD EPYC)."]}}